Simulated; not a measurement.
{"formula": "Bi8Te9", "space_group": "R-3m", "property": "lattice thermal conductivity", "of": {"temperature_K": 600}, "method": {"name": "the phonons' Boltzmann equation with three-phonon, four-phonon and isotope scattering but none by electrons, and wave-like tunnelling between branches, on forces from r²SCAN+rVV10", "program": "The DFT code, phono3py 4.13 and FourPhonon 1.3, with our own scripts for the force constants", "known_error": "Our test against measurement left out runs that failed such a check."}, "notes": ["The supercells' electrons are smeared by 0.2 eV, which weakens any anomaly that comes from the Fermi surface.", "Wavevectors q are in the reciprocal axes of the conventional cell.", "The vibrations are calculated without spin–orbit coupling, which can shift them with such heavy atoms."], "caution": "Some of these results are doubtful; see the notes after them.", "values": {"conductivity_W_per_m_K": null}, "structure": {"cell": {"a": 4.414, "c": 105.661}, "sites": [["Bi", "6c", 0, 0, 0.1176], ["Bi", "6c", 0, 0, 0.1745], ["Bi", "6c", 0, 0, 0.3526], ["Bi", "6c", 0, 0, 0.4126], ["Te", "3a", 0, 0, 0], ["Te", "6c", 0, 0, 0.0632], ["Te", "6c", 0, 0, 0.2348], ["Te", "6c", 0, 0, 0.298], ["Te", "6c", 0, 0, 0.4672]], "relaxed_in": "r²SCAN+rVV10", "starting_structure": "a calculated one from the Materials Project"}, "ground_state": {"method": "r²SCAN+rVV10", "program": "dft", "energy_above_hull_meV_per_atom": 1, "magnetic_order": "none"}, "notes_on_the_results": {"notes": ["The conductivity isn't settled, since much of the heat would pass by tunnelling between modes, which this method overestimates in a crystal of weakly bound layers, chains or molecules.", "The solution itself came to 0.72 W/(m K), as a mean over directions. That and the figures below may be far off, and count as no values. The force constants were fitted to the forces in 82 randomly displaced supercells, without the long-range forces of Born charges, which need a gap.", "By direction, the solution came to 0.91 W/(m K) in the plane of a and b, and 0.35 along c. The lowest isn't settled, since much of it is tunnelling between modes, which this method overestimates across weakly bound layers or chains.", "In r²SCAN+rVV10 the crystal has no gap, or one of under 0.1 eV. Heat that electrons carry, which is most of a good metal's, is left out, and so is their scattering of phonons. In our test, InAs, InSb and black phosphorus, whose calculated gaps are under 0.1 eV, came within 13% of their measured conductivities. Cu, TiC and θ-TaN came within 15% of the lattice's part in published calculations that have that scattering, but W was 4 times as high. Al was about 2 to 3.5 times as high as published even without it. TiN, HfN, TaC and NbC, which were checked for their high values, were 4 to 9 times as high as published lattice parts.", "The heat capacity is 1.18 MJ/(m³ K). In displacements as large as classical thermal motion's, the cubic forces are 30% of the harmonic ones. The strongest bonds set that figure, which says little of a loosely held atom. Over all the modes, most of which carry little heat, the phonons' widths are on average 4.8% of their frequencies, and would be 3.0% without four-phonon scattering. Four-phonon collisions make 18% of the scattering of those that carry the heat.", "Half of the heat is carried by phonons below 32 cm⁻¹, and nine tenths below 79, in a spectrum that reaches 143. Half is carried by free paths of over 9.1 nm, in modes that hold 2.5% of the heat capacity. Half is carried by phonons that are faster than 1.1 km/s, and half by those that live longer than 7.7 ps. These medians follow whichever modes still carry the heat, so more scattering can raise them.", "By frequency, in steps of 20 cm⁻¹ from zero, the shares of the heat are 31, 43, 13, 4, 3 and 4%, with 3% above 120. By branch, counted from the lowest at each wavevector, the first 6 carry 11, 10, 10, 8, 6 and 7%, and the other 45 together 47%.", "These are the 8 modes with the largest shares of the heat on this mesh of 441 wavevectors, each with its number of equivalent wavevectors, its frequency, speed and lifetime, and their joint share: branch 3 at q = (0, 0, 1/3), ×2, 2 cm⁻¹, 2.1 km/s, 870 ps, 2.5%; branch 10 at q = (1/7, 0, 1), ×6, 32 cm⁻¹, 1.9 km/s, 8.5 ps, 1.3%; branch 10 at q = (1/7, 0, 4/3), ×6, 32 cm⁻¹, 1.9 km/s, 8.9 ps, 1.2%; branch 1 at q = (0, 1/7, 1), ×6, 17 cm⁻¹, 1.5 km/s, 13 ps, 1.2%; branch 4 at q = (0, 1/7, 1/3), ×6, 19 cm⁻¹, 1.5 km/s, 11 ps, 1.2%; branch 4 at q = (1/7, 0, 0), ×6, 19 cm⁻¹, 1.6 km/s, 9.1 ps, 1.2%; branch 1 at q = (0, 1/7, 4/3), ×6, 17 cm⁻¹, 1.4 km/s, 15 ps, 1.1%; branch 10 at q = (1/7, 0, 2/3), ×6, 32 cm⁻¹, 1.7 km/s, 7.7 ps, 1.0%. The modes nearest Γ also stand for the longer waves that the mesh misses, so their shares, and those of the lowest frequencies, depend on the mesh. The four-phonon rates are sampled at random, so the lifetime and share of a mode that is scattered mostly that way can be far off.", "It would be 21% higher without four-phonon scattering, the same with one isotope of each element, and 3% lower by relaxation times, which treat every collision as resisting the flow. Tunnelling between modes gives 26% of it, or 0.19 W/(m K), which is left out of the shares of the heat above. Tunnelling isn't calculated again for any figure in grains, with one isotope or without four-phonon scattering. Our own correction for the longest sound waves, which phono3py's mesh samples poorly, has taken 23% off the conductivity. In grains of 100 nm, whose walls scatter every phonon, it is 0.67 W/(m K), or 93% as much.", "At 600 K its phonons are strongly damped. Heat then also shifts their frequencies, which is left out, and can change the value by a third or more. This cell is nearly made up of copies of a smaller one, whose branches it folds together, so tunnelling's share isn't settled. In our test, on structures that a learned potential relaxed and with its forces, practically pure MgO, Si and AlN in cells of 16 to 64 atoms got 11 to 25% less conductivity than in their own cells, and up to 22% of it counted as tunnelling, against under 1%.", "A separate calculation of its harmonic spectrum, by frozen waves, found no imaginary mode at its own wavevectors.", "The remaining notes are on the crystal's structure and ground state.", "The ground state's bands, in r²SCAN+rVV10, touch or overlap only slightly, and that functional can close a real gap.", "Spin–orbit coupling takes the ground state's density of states at the Fermi level from 0.01 to 0.07 per eV per atom."]}, "run_times": {"this_property": ["Drawing of randomly displaced supercells: 2 s on 4 vCPUs (AMD EPYC).", "r²SCAN+rVV10 single point, 86 runs: from 42 s (68 atoms, 9 k-points) to 2.2 min (85 atoms, 12 k-points) on 16 vCPUs (AMD EPYC), summing to 1.9 h.", "phono3py and FourPhonon, phonon Boltzmann transport with three-phonon scattering and randomly sampled four-phonon processes, after a fit of force constants to given forces (17 atoms, 441 three-phonon q-points): 6.8 min on 16 vCPUs (AMD EPYC).", "Together these used 32 vCPU-hours."]}}